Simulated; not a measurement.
{"material": "amorphous Sm₀.₉Al₀.₁O₁.₀₉N₀.₂₇ on GaAs", "family": "amorphous insulators on silicon, germanium and other cubic channels", "design": {"channel": "GaAs", "host": "Sm", "guest": "Al", "share": 0.1, "nitrogen": 0.2}, "what": "one periodic stack of amorphous Sm₀.₉Al₀.₁O₁.₀₉N₀.₂₇ and GaAs(001), with two interfaces", "formula": "Al5Ga48Sm48As40N17O66", "method": "A stack is periodic, with two abrupt interfaces on GaAs(001), and has no native oxide, interlayer, hydrogen or fixed charge. Both of the channel's faces end in Ga. The insulator has just enough extra anions to take the electrons of the faces' cut bonds. The insulator was melted and quenched between the faces by the learned potential PET-MAD, with every mass set to 25 u, under restraints that keep the channel whole, its back bonds free of anions, the anions apart and the film unpolarised. Then r²SCAN relaxed it for up to about eight steps at one k-point, with the channel's inner planes held, and lined up the two sides by the potentials at their atoms. The insulator's edges are medians over 6 cells of the glass alone, which PET-MAD quenched and r²SCAN relaxed. They are from PBE0 with 1/ε∞ of exact exchange, in one snapshot of PET-MAD's zero-point and 300 K vibrations. The channel's edges are HSE06's at r²SCAN's lattice, with the valence edge raised as spin–orbit coupling raises r²SCAN's. The code is our DFT code, but for the channel's lattice and spin–orbit shift and the glass's ε∞, which are VASP's.", "check_against_measurements": {"summary": "This method failed its check, against internal photoemission from one group on 12 channels and photoemission from seven groups on silicon. Between channels, a change in the insulator's conduction edge over the channel's valence edge was 0.68 eV off (root mean square), where 0.5 was allowed and predicting no change gives 0.70. A change of insulator was 0.69 eV off for electrons, against 0.64, and 0.87 for holes, against 0.92. Without silica, both were about twice as far off as predicting no change. Against internal photoemission, the conduction edges of insulators other than silica lay 0.5 eV too low on silicon, on average, and 0.5 eV too high on germanium. Barriers for holes were 0.7 eV too high on average, and Al₂O₃'s and HfO₂'s on silicon 0.9 to 2.3 eV too high. Nine of the alloy channels weren't compared, SiGe among them. The channel's gap, which the barrier for electrons subtracts, is unchecked, as are the density, the permittivity and the bonds.", "properties": {}}, "known_limit": "Where our DFT code holds a lanthanide's 4f shell in the core, it uses pslibrary's PAW files with an added f projector. That projector was set by agreement with VASP, so a repeat in VASP isn't wholly independent.", "caveats": ["The potential feels no long-range field, and it sets where the ions near the interface end up, and so the interface's dipole. Melting eight pairs again in r²SCAN moved their mean barriers by up to 0.7 eV, and the standard errors leave that out.", "A stack has a gap if r²SCAN gives it over 0.3 eV at its one k-point. The others are averaged in, and the mean is unsound if they are the majority.", "The learned potential treated Sm as Y. DFT has Sm with its 4f shell in the core, so the edges leave out any 4f levels.", "By our own rule, a cell is partly crystallised if its cations' strongest Bragg peak is over half a perfect crystal's. Glassy ones have 0.15 to 0.4 of it, and some lie between.", "The hybrid's gaps of these glasses can miss those of real films by about 2 eV either way. Silica's is 9.9 eV against a measured 8.9 (Afanas'ev and Stesmans, 2000)."], "this_stack": {"electron_barrier_ev": 1.488, "hole_barrier_ev": 1.025, "r2scan_gap_at_one_k_point_ev": 1.76}, "mean_of_all_stacks": {"electron_barrier_ev": 1.511, "hole_barrier_ev": 1.001, "percent_with_a_gap": 90.0}, "partly_crystallised": false, "strongest_bragg_peak_of_the_cations": 0.352, "mean_atom_of_the_channel_faces": {"bonds_to_insulator_anions": 1.938, "bonds_to_insulator_cations": 0.0, "bonds_along_the_face": 0.0, "share_with_under_four_bonds": 0.062}, "largest_force_left_ev_angstrom": 0.501, "quench_ps": 13.8, "structure_from_learned_potential": {"lattice_angstrom": [[11.336, 0.0, 0.0], [0.0, 11.336, 0.0], [0.0, 0.0, 31.885]], "sites_fractional": [["Ga", 0.9993, 0.951, 0.4529], ["Ga", 0.2674, 0.282, 0.4362], ["Ga", 0.0245, 0.5631, 0.4438], ["Ga", 0.2772, 0.7788, 0.4376], ["Ga", 0.4995, 0.0019, 0.4495], ["Ga", 0.7108, 0.2034, 0.4544], ["Ga", 0.5026, 0.4665, 0.4454], ["Ga", 0.7678, 0.7677, 0.4423], ["As", 0.1229, 0.396, 0.3983], ["As", 0.3747, 0.1254, 0.4005], ["As", 0.1275, 0.8764, 0.396], ["As", 0.395, 0.6245, 0.4026], ["As", 0.6367, 0.3597, 0.4012], ["As", 0.8833, 0.1174, 0.4103], ["As", 0.624, 0.8809, 0.4019], ["As", 0.8758, 0.6355, 0.397], ["Ga", 0.9978, 0.2486, 0.3582], ["Ga", 0.2504, 0.0054, 0.3545], ["Ga", 0.0039, 0.7538, 0.3526], ["Ga", 0.2589, 0.5072, 0.3551], ["Ga", 0.5017, 0.251, 0.3554], ["Ga", 0.756, 0.0045, 0.3583], ["Ga", 0.5066, 0.7533, 0.3557], ["Ga", 0.7493, 0.4965, 0.3558], ["As", 0.125, 0.125, 0.3111], ["As", 0.375, 0.375, 0.3111], ["As", 0.125, 0.625, 0.3111], ["As", 0.375, 0.875, 0.3111], ["As", 0.625, 0.125, 0.3111], ["As", 0.875, 0.375, 0.3111], ["As", 0.625, 0.625, 0.3111], ["As", 0.875, 0.875, 0.3111], ["Ga", 0.0, 0.0, 0.2667], ["Ga", 0.25, 0.25, 0.2667], ["Ga", 0.0, 0.5, 0.2667], ["Ga", 0.25, 0.75, 0.2667], ["Ga", 0.5, 0.0, 0.2667], ["Ga", 0.75, 0.25, 0.2667], ["Ga", 0.5, 0.5, 0.2667], ["Ga", 0.75, 0.75, 0.2667], ["As", 0.125, 0.375, 0.2222], ["As", 0.375, 0.125, 0.2222], ["As", 0.125, 0.875, 0.2222], ["As", 0.375, 0.625, 0.2222], ["As", 0.625, 0.375, 0.2222], ["As", 0.875, 0.125, 0.2222], ["As", 0.625, 0.875, 0.2222], ["As", 0.875, 0.625, 0.2222], ["Ga", 0.0, 0.25, 0.1778], ["Ga", 0.25, 0.0, 0.1778], ["Ga", 0.0, 0.75, 0.1778], ["Ga", 0.25, 0.5, 0.1778], ["Ga", 0.5, 0.25, 0.1778], ["Ga", 0.75, 0.0, 0.1778], ["Ga", 0.5, 0.75, 0.1778], ["Ga", 0.75, 0.5, 0.1778], ["As", 0.125, 0.125, 0.1333], ["As", 0.375, 0.375, 0.1333], ["As", 0.125, 0.625, 0.1333], ["As", 0.375, 0.875, 0.1333], ["As", 0.625, 0.125, 0.1333], ["As", 0.875, 0.375, 0.1333], ["As", 0.625, 0.625, 0.1333], ["As", 0.875, 0.875, 0.1333], ["Ga", 0.0021, 0.0011, 0.0911], ["Ga", 0.2435, 0.2541, 0.0872], ["Ga", 0.0014, 0.5007, 0.0876], ["Ga", 0.2538, 0.7474, 0.0871], ["Ga", 0.4998, 0.9977, 0.0871], ["Ga", 0.7466, 0.2495, 0.0891], ["Ga", 0.5002, 0.5009, 0.0873], ["Ga", 0.7484, 0.7485, 0.0881], ["As", 0.1269, 0.3866, 0.0361], ["As", 0.359, 0.1163, 0.0452], ["As", 0.1168, 0.871, 0.0466], ["As", 0.3881, 0.6306, 0.0377], ["As", 0.6188, 0.3686, 0.0432], ["As", 0.88, 0.1268, 0.0463], ["As", 0.6264, 0.8678, 0.0393], ["As", 0.8623, 0.6107, 0.0448], ["Ga", 0.9478, 0.2972, 0.0035], ["Ga", 0.222, 0.0017, 0.9996], ["Ga", 0.9856, 0.7448, 0.0063], ["Ga", 0.2913, 0.49, 0.9897], ["Ga", 0.4744, 0.2498, 0.004], ["Ga", 0.7879, 0.969, 0.0036], ["Ga", 0.5514, 0.7104, 0.9863], ["Ga", 0.7398, 0.4865, 0.9931], ["Sm", 0.4897, 0.2054, 0.854], ["O", 0.1303, 0.1001, 0.9667], ["O", 0.7422, 0.5993, 0.7792], ["Sm", 0.2165, 0.977, 0.855], ["O", 0.5018, 0.6048, 0.6139], ["N", 0.0961, 0.9619, 0.4996], ["O", 0.7983, 0.225, 0.6426], ["Sm", 0.0024, 0.0319, 0.5605], ["O", 0.5989, 0.0744, 0.8865], ["Sm", 0.5752, 0.2251, 0.6507], ["O", 0.1559, 0.6677, 0.4646], ["Sm", 0.6778, 0.4715, 0.8343], ["Al", 0.1156, 0.0917, 0.6574], ["O", 0.1969, 0.0831, 0.5689], ["O", 0.0904, 0.3813, 0.7211], ["N", 0.0373, 0.6663, 0.6539], ["Al", 0.4819, 0.1073, 0.7461], ["O", 0.2605, 0.7769, 0.7503], ["O", 0.3141, 0.9096, 0.965], ["Sm", 0.1747, 0.2457, 0.7711], ["N", 0.0035, 0.0053, 0.6319], ["Sm", 0.6943, 0.4719, 0.7279], ["Sm", 0.1686, 0.7789, 0.529], ["O", 0.8303, 0.346, 0.737], ["O", 0.3225, 0.5649, 0.9365], ["O", 0.5718, 0.4699, 0.4986], ["Sm", 0.9967, 0.7579, 0.8636], ["N", 0.5403, 0.3916, 0.691], ["Sm", 0.1562, 0.558, 0.7034], ["Sm", 0.9785, 0.0143, 0.7689], ["O", 0.7555, 0.8608, 0.6849], ["O", 0.1157, 0.1319, 0.7121], ["Sm", 0.751, 0.9967, 0.8563], ["N", 0.9897, 0.4751, 0.4906], ["O", 0.613, 0.2478, 0.5755], ["O", 0.0105, 0.8061, 0.568], ["Sm", 0.8973, 0.7164, 0.6983], ["Sm", 0.757, 0.7556, 0.9249], ["Al", 0.4156, 0.7958, 0.7517], ["Sm", 0.8208, 0.0236, 0.6524], ["Sm", 0.2295, 0.7504, 0.9315], ["O", 0.7891, 0.2955, 0.4958], ["O", 0.5589, 0.1279, 0.7943], ["N", 0.8084, 0.4759, 0.5716], ["Sm", 0.7162, 0.2114, 0.9298], ["Al", 0.4552, 0.3665, 0.7441], ["O", 0.4891, 0.7418, 0.7071], ["Sm", 0.4439, 0.563, 0.6798], ["Sm", 0.476, 0.3106, 0.5307], ["O", 0.8732, 0.6313, 0.897], ["Sm", 0.2362, 0.9799, 0.7299], ["N", 0.8495, 0.3747, 0.9647], ["N", 0.0221, 0.6353, 0.752], ["O", 0.3397, 0.8366, 0.879], ["N", 0.2773, 0.5009, 0.6497], ["O", 0.572, 0.3924, 0.7815], ["Sm", 0.9886, 0.2808, 0.4857], ["Sm", 0.1149, 0.838, 0.6325], ["Al", 0.1032, 0.7698, 0.7633], ["O", 0.103, 0.1208, 0.8797], ["O", 0.5037, 0.7753, 0.7951], ["O", 0.8693, 0.8634, 0.4726], ["O", 0.86, 0.4101, 0.8335], ["Sm", 0.2197, 0.5009, 0.5014], ["N", 0.3768, 0.8839, 0.4731], ["Sm", 0.8127, 0.2806, 0.5757], ["N", 0.3679, 0.2248, 0.74], ["Sm", 0.7322, 0.1486, 0.7573], ["O", 0.3486, 0.6461, 0.5197], ["O", 0.7106, 0.6862, 0.4897], ["O", 0.5492, 0.0058, 0.6209], ["Sm", 0.2216, 0.4727, 0.8653], ["O", 0.3734, 0.3511, 0.972], ["Sm", 0.7765, 0.4946, 0.5043], ["O", 0.5569, 0.8105, 0.9348], ["O", 0.3804, 0.2078, 0.6318], ["Sm", 0.506, 0.7383, 0.5012], ["Sm", 0.4899, 0.4564, 0.9202], ["Sm", 0.7921, 0.8284, 0.5403], ["O", 0.8771, 0.8422, 0.9775], ["O", 0.9858, 0.2007, 0.7888], ["O", 0.105, 0.8775, 0.902], ["O", 0.8531, 0.1486, 0.8833], ["O", 0.4287, 0.954, 0.7376], ["O", 0.3628, 0.3437, 0.88], ["Sm", 0.572, 0.9131, 0.6822], ["Sm", 0.9943, 0.5183, 0.9318], ["O", 0.5405, 0.165, 0.9609], ["Sm", 0.9846, 0.2692, 0.8564], ["O", 0.6827, 0.8012, 0.8539], ["O", 0.1401, 0.5921, 0.5564], ["O", 0.0779, 0.6639, 0.9683], ["O", 0.2001, 0.0567, 0.7905], ["Sm", 0.6964, 0.7884, 0.7867], ["N", 0.5905, 0.1174, 0.4798], ["N", 0.1029, 0.3716, 0.9046], ["O", 0.5268, 0.5638, 0.8658], ["O", 0.1263, 0.6304, 0.8832], ["O", 0.0591, 0.8762, 0.7234], ["O", 0.1202, 0.2436, 0.6418], ["O", 0.1915, 0.2404, 0.487], ["O", 0.7692, 0.5802, 0.6784], ["O", 0.3141, 0.4025, 0.5533], ["O", 0.7964, 0.7177, 0.5931], ["Sm", 0.2642, 0.0597, 0.5013], ["O", 0.352, 0.0951, 0.8877], ["O", 0.267, 0.8148, 0.5884], ["O", 0.3402, 0.4739, 0.7339], ["N", 0.9956, 0.2331, 0.5512], ["O", 0.8001, 0.0162, 0.5669], ["O", 0.8734, 0.8875, 0.8902], ["O", 0.7921, 0.0512, 0.9548], ["O", 0.6178, 0.3349, 0.8842], ["Sm", 0.4993, 0.7484, 0.8645], ["Sm", 0.9505, 0.2631, 0.6926], ["Sm", 0.467, 0.9939, 0.9327], ["Sm", 0.3577, 0.0289, 0.6046], ["Sm", 0.3208, 0.5917, 0.5893], ["Sm", 0.9698, 0.6134, 0.5897], ["O", 0.3704, 0.3835, 0.4653], ["N", 0.6427, 0.5891, 0.96], ["Sm", 0.6915, 0.578, 0.6157], ["Sm", 0.9632, 0.4564, 0.7782], ["O", 0.1243, 0.3919, 0.813], ["Sm", 0.9804, 0.0205, 0.9252], ["Sm", 0.6073, 0.0532, 0.5506], ["O", 0.6015, 0.8643, 0.5362], ["O", 0.2387, 0.9903, 0.6591], ["N", 0.7914, 0.9702, 0.7884], ["O", 0.416, 0.1149, 0.5429], ["Sm", 0.2272, 0.2261, 0.9225], ["N", 0.6048, 0.1003, 0.7061], ["Sm", 0.2855, 0.3148, 0.6772], ["O", 0.0735, 0.8526, 0.8092], ["O", 0.8768, 0.0969, 0.7134], ["Sm", 0.1732, 0.2716, 0.5767]]}, "structure_after_r2scan": {"lattice_angstrom": [[11.336, 0.0, 0.0], [0.0, 11.336, 0.0], [0.0, 0.0, 31.885]], "sites_fractional": [["Ga", 0.9996, 0.9518, 0.4509], ["Ga", 0.2698, 0.2841, 0.4341], ["Ga", 0.0281, 0.5628, 0.443], ["Ga", 0.2756, 0.7767, 0.4367], ["Ga", 0.4996, 0.9973, 0.446], ["Ga", 0.7109, 0.199, 0.452], ["Ga", 0.5033, 0.4721, 0.4409], ["Ga", 0.7746, 0.7716, 0.4416], ["As", 0.123, 0.3958, 0.3968], ["As", 0.3733, 0.1246, 0.3989], ["As", 0.1272, 0.8758, 0.395], ["As", 0.3922, 0.6251, 0.4003], ["As", 0.6386, 0.3587, 0.4], ["As", 0.8825, 0.1157, 0.4081], ["As", 0.6265, 0.8775, 0.4004], ["As", 0.8779, 0.6355, 0.3966], ["Ga", 0.9972, 0.2486, 0.3576], ["Ga", 0.2495, 0.0041, 0.3536], ["Ga", 0.0041, 0.7535, 0.3521], ["Ga", 0.2584, 0.5073, 0.354], ["Ga", 0.5016, 0.2509, 0.3549], ["Ga", 0.756, 0.0038, 0.3571], ["Ga", 0.5065, 0.7532, 0.3547], ["Ga", 0.7503, 0.4972, 0.3555], ["As", 0.125, 0.125, 0.3111], ["As", 0.375, 0.375, 0.3111], ["As", 0.125, 0.625, 0.3111], ["As", 0.375, 0.875, 0.3111], ["As", 0.625, 0.125, 0.3111], ["As", 0.875, 0.375, 0.3111], ["As", 0.625, 0.625, 0.3111], ["As", 0.875, 0.875, 0.3111], ["Ga", 0.0, 0.0, 0.2667], ["Ga", 0.25, 0.25, 0.2667], ["Ga", 0.0, 0.5, 0.2667], ["Ga", 0.25, 0.75, 0.2667], ["Ga", 0.5, 0.0, 0.2667], ["Ga", 0.75, 0.25, 0.2667], ["Ga", 0.5, 0.5, 0.2667], ["Ga", 0.75, 0.75, 0.2667], ["As", 0.125, 0.375, 0.2222], ["As", 0.375, 0.125, 0.2222], ["As", 0.125, 0.875, 0.2222], ["As", 0.375, 0.625, 0.2222], ["As", 0.625, 0.375, 0.2222], ["As", 0.875, 0.125, 0.2222], ["As", 0.625, 0.875, 0.2222], ["As", 0.875, 0.625, 0.2222], ["Ga", 0.0, 0.25, 0.1778], ["Ga", 0.25, 0.0, 0.1778], ["Ga", 0.0, 0.75, 0.1778], ["Ga", 0.25, 0.5, 0.1778], ["Ga", 0.5, 0.25, 0.1778], ["Ga", 0.75, 0.0, 0.1778], ["Ga", 0.5, 0.75, 0.1778], ["Ga", 0.75, 0.5, 0.1778], ["As", 0.125, 0.125, 0.1333], ["As", 0.375, 0.375, 0.1333], ["As", 0.125, 0.625, 0.1333], ["As", 0.375, 0.875, 0.1333], ["As", 0.625, 0.125, 0.1333], ["As", 0.875, 0.375, 0.1333], ["As", 0.625, 0.625, 0.1333], ["As", 0.875, 0.875, 0.1333], ["Ga", 0.9992, 0.0023, 0.0893], ["Ga", 0.2417, 0.2554, 0.0883], ["Ga", 0.9992, 0.5025, 0.0891], ["Ga", 0.2522, 0.7488, 0.0881], ["Ga", 0.5001, 0.9968, 0.0892], ["Ga", 0.7468, 0.2488, 0.0892], ["Ga", 0.4959, 0.5048, 0.0888], ["Ga", 0.7464, 0.7501, 0.0907], ["As", 0.1211, 0.3872, 0.04], ["As", 0.3596, 0.1138, 0.0486], ["As", 0.1155, 0.8674, 0.047], ["As", 0.3792, 0.6301, 0.04], ["As", 0.6157, 0.3717, 0.0474], ["As", 0.8738, 0.1263, 0.0431], ["As", 0.6171, 0.8607, 0.0447], ["As", 0.8572, 0.6131, 0.0487], ["Ga", 0.951, 0.3001, 0.0044], ["Ga", 0.2224, 0.0045, 0.0028], ["Ga", 0.9735, 0.7468, 0.0084], ["Ga", 0.2705, 0.4923, 0.9938], ["Ga", 0.4648, 0.2601, 0.0106], ["Ga", 0.7641, 0.968, 0.0061], ["Ga", 0.5408, 0.7059, 0.9912], ["Ga", 0.738, 0.4893, 0.9988], ["Sm", 0.4939, 0.2178, 0.8507], ["O", 0.1214, 0.1071, 0.9766], ["O", 0.7422, 0.5967, 0.7881], ["Sm", 0.2201, 0.9701, 0.8569], ["O", 0.5035, 0.6164, 0.6251], ["N", 0.0967, 0.9586, 0.497], ["O", 0.7887, 0.224, 0.6433], ["Sm", 0.0028, 0.027, 0.5593], ["O", 0.6011, 0.0972, 0.8884], ["Sm", 0.573, 0.2105, 0.6501], ["O", 0.156, 0.6678, 0.4635], ["Sm", 0.6982, 0.4991, 0.8514], ["Al", 0.1117, 0.0911, 0.6578], ["O", 0.2005, 0.0638, 0.5659], ["O", 0.0743, 0.3858, 0.7256], ["N", 0.0325, 0.6515, 0.6576], ["Al", 0.4959, 0.0777, 0.7483], ["O", 0.2659, 0.7439, 0.746], ["O", 0.3066, 0.9233, 0.9636], ["Sm", 0.1814, 0.2585, 0.7716], ["N", 0.0013, 0.0013, 0.6334], ["Sm", 0.6787, 0.4644, 0.7379], ["Sm", 0.1748, 0.7769, 0.5297], ["O", 0.8204, 0.3386, 0.7435], ["O", 0.3058, 0.5614, 0.9415], ["O", 0.5662, 0.4951, 0.4941], ["Sm", 0.9779, 0.7572, 0.8569], ["N", 0.5312, 0.371, 0.696], ["Sm", 0.155, 0.555, 0.7078], ["Sm", 0.9888, 0.0131, 0.7686], ["O", 0.7535, 0.8494, 0.6894], ["O", 0.1188, 0.1411, 0.7114], ["Sm", 0.7456, 0.9992, 0.8576], ["N", 0.9907, 0.4758, 0.49], ["O", 0.6129, 0.243, 0.5744], ["O", 0.0109, 0.7978, 0.5696], ["Sm", 0.89, 0.7042, 0.703], ["Sm", 0.7423, 0.7681, 0.9295], ["Al", 0.4156, 0.7762, 0.7556], ["Sm", 0.8114, 0.0158, 0.6517], ["Sm", 0.2111, 0.7493, 0.9368], ["O", 0.7829, 0.2885, 0.495], ["O", 0.5699, 0.093, 0.797], ["N", 0.8059, 0.4747, 0.5705], ["Sm", 0.7154, 0.2151, 0.9355], ["Al", 0.4517, 0.3305, 0.7471], ["O", 0.52, 0.7153, 0.7212], ["Sm", 0.4421, 0.5486, 0.6879], ["Sm", 0.4851, 0.3077, 0.5258], ["O", 0.8263, 0.627, 0.8907], ["Sm", 0.2488, 0.991, 0.732], ["N", 0.8417, 0.3767, 0.9704], ["N", 0.0173, 0.6376, 0.7589], ["O", 0.3073, 0.802, 0.8788], ["N", 0.2792, 0.4915, 0.6532], ["O", 0.5569, 0.3588, 0.7881], ["Sm", 0.9913, 0.276, 0.4826], ["Sm", 0.1127, 0.8319, 0.6388], ["Al", 0.1119, 0.7661, 0.7626], ["O", 0.1103, 0.1108, 0.888], ["O", 0.4841, 0.7688, 0.8029], ["O", 0.8686, 0.8727, 0.4716], ["O", 0.8772, 0.4157, 0.85], ["Sm", 0.2251, 0.4948, 0.5002], ["N", 0.3789, 0.8813, 0.4703], ["Sm", 0.8143, 0.2755, 0.5747], ["N", 0.3749, 0.1852, 0.7419], ["Sm", 0.7387, 0.1444, 0.7597], ["O", 0.3488, 0.6479, 0.5199], ["O", 0.7238, 0.6901, 0.4892], ["O", 0.5571, 0.0031, 0.6208], ["Sm", 0.2269, 0.4798, 0.8711], ["O", 0.3541, 0.3547, 0.9822], ["Sm", 0.7793, 0.4948, 0.5012], ["O", 0.5371, 0.803, 0.9418], ["O", 0.3741, 0.1997, 0.6274], ["Sm", 0.5129, 0.7256, 0.4965], ["Sm", 0.4888, 0.442, 0.9305], ["Sm", 0.7959, 0.8186, 0.5433], ["O", 0.8751, 0.8601, 0.9822], ["O", 0.9811, 0.2054, 0.7909], ["O", 0.0908, 0.8713, 0.9017], ["O", 0.8608, 0.1391, 0.8952], ["O", 0.4371, 0.9287, 0.7396], ["O", 0.3644, 0.3392, 0.8866], ["Sm", 0.5694, 0.8894, 0.6808], ["Sm", 0.967, 0.5111, 0.925], ["O", 0.5228, 0.2049, 0.9609], ["Sm", 0.9961, 0.2565, 0.8611], ["O", 0.6674, 0.8109, 0.8571], ["O", 0.1455, 0.5852, 0.5573], ["O", 0.0424, 0.6601, 0.9673], ["O", 0.1923, 0.0651, 0.7933], ["Sm", 0.6791, 0.7898, 0.7861], ["N", 0.5874, 0.1145, 0.4763], ["N", 0.1074, 0.3671, 0.9112], ["O", 0.5124, 0.5546, 0.8744], ["O", 0.0956, 0.6238, 0.8838], ["O", 0.0757, 0.87, 0.7213], ["O", 0.1144, 0.2397, 0.6394], ["O", 0.1997, 0.2505, 0.4869], ["O", 0.7672, 0.5573, 0.6847], ["O", 0.33, 0.4038, 0.5535], ["O", 0.7972, 0.7192, 0.6017], ["Sm", 0.2688, 0.0574, 0.4949], ["O", 0.3628, 0.0888, 0.8877], ["O", 0.272, 0.8054, 0.594], ["O", 0.3249, 0.4257, 0.7413], ["N", 0.0031, 0.2299, 0.5494], ["O", 0.798, 0.0133, 0.5685], ["O", 0.8664, 0.8849, 0.8934], ["O", 0.7007, 0.0125, 0.9561], ["O", 0.6281, 0.3419, 0.8901], ["Sm", 0.4836, 0.741, 0.8719], ["Sm", 0.9416, 0.2691, 0.6918], ["Sm", 0.4862, 0.0098, 0.9393], ["Sm", 0.3587, 0.0064, 0.6027], ["Sm", 0.3278, 0.5898, 0.5924], ["Sm", 0.9736, 0.6014, 0.5908], ["O", 0.3782, 0.3816, 0.461], ["N", 0.6391, 0.5892, 0.9669], ["Sm", 0.6927, 0.5702, 0.6206], ["Sm", 0.9575, 0.4539, 0.7851], ["O", 0.1258, 0.3918, 0.8187], ["Sm", 0.9835, 0.0101, 0.9319], ["Sm", 0.6069, 0.0468, 0.5479], ["O", 0.5977, 0.8499, 0.5392], ["O", 0.2394, 0.9962, 0.6599], ["N", 0.8053, 0.9571, 0.7906], ["O", 0.4122, 0.1178, 0.5411], ["Sm", 0.238, 0.2209, 0.9288], ["N", 0.6114, 0.0772, 0.7068], ["Sm", 0.2828, 0.2983, 0.6772], ["O", 0.0921, 0.8517, 0.8077], ["O", 0.8802, 0.0945, 0.7128], ["Sm", 0.1938, 0.2595, 0.5747]]}, "definitions": "The barrier for holes is the channel's valence edge less the insulator's, and that for electrons is the insulator's conduction edge less the channel's. By our own rule, the glass's valence edge passes over one filled level for every 20 anions, which in oxides usually puts it 0.2 to 0.7 eV under the highest, and with nitrogen can put it further. Its conduction edge passes over up to as many empty levels that are spread over fewer than ten atoms.", "run_times": ["r²SCAN and HSE06 on the channel's crystal in our DFT code (8 atoms): 46 s on 16 vCPUs (Intel Xeon).", "melt, quench and vibrations of the glass with PET-MAD, 6 runs (97 atoms): 1,919 to 2,380 s each on 4 vCPUs (AMD EPYC).", "r²SCAN relaxation of the glass in our DFT code, 6 runs (97 atoms): 232 to 1,202 s each on 16 vCPUs (AMD EPYC, Intel Xeon).", "levels of the glass in our DFT code, once with HSE06 and twice with dielectric-dependent PBE0, 6 runs (97 atoms): 254 to 548 s each on 16 vCPUs (AMD EPYC, Intel Xeon).", "melt and quench of the insulator on the channel with PET-MAD, 10 runs (224 atoms): 637 to 1,278 s each on 16 vCPUs (AMD EPYC, Intel Xeon).", "r²SCAN relaxation of the stack in our DFT code, 10 runs (224 atoms): 346 to 1,030 s each on 16 vCPUs (AMD EPYC, Intel Xeon)."]}